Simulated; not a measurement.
{"formula": "CoSe", "space_group": "P6_3/mmc", "property": "surface energy and work function", "of": {"face": "(1 0 -1 0)", "termination": "Se, with 2 Co at 1.08 Å beneath it as cut"}, "method": {"name": "r²SCAN on a slab", "program": "dft", "known_error": "In our r²SCAN tests on four faces of Fe and Ni, work functions were 0.25 to 1.0 eV too low, and Fe's mean surface energy matched measurement; other magnets' are untested."}, "notes": ["The slab was started in the crystal's magnetic order, and no other was tried at the face.", "The surface stress is rough: in our test on one face of a metal, it went from 0.8 to 1.9 N/m with the mesh and the thickness.", "The moments are sizes, for each element's outermost atoms, however deep those lie. Each is within a sphere whose radius is about 0.4 of its atom's shortest bond, so a change in that bond at the face changes the value by that alone.", "The cut breaks 20.7 Co–Se (2.52 Å) bonds per nm², for the two new faces together.", "The slab is bare and stoichiometric. A learned potential (PET-OMat) chose its cut and starting positions, from which r²SCAN relaxed it. A reconstruction may have been missed, and no other thickness was tried.", "The remaining notes are on the crystal's structure and ground state.", "A real form can lie above another if it is made at high pressure or temperature. DFT can also misrank two forms, as r²SCAN puts rutile above anatase, and hcp Co above bcc.", "A non-collinear magnetic order, of which none was calculated, may be lower.", "Without a U, r²SCAN can turn an insulating sulfide or selenide with moments into a metal, as r²SCAN did GaV₄S₈ in our tests, though most such metals had no gap in HSE06 either.", "r²SCAN can give a metal moments that are too large, or that the real one lacks, and can choose the wrong order."], "values": {"surface_energy_J_per_m2": 0.72, "work_function_eV": 5.41, "tensile_surface_stress_averaged_over_directions_N_per_m": 2.2, "outer_atoms_move_out_from_slab_middle_A": {"Se": 0.05}, "moment_within_spheres_of_topmost_atoms_μB": {"Co": 1.75}, "their_moment_within_spheres_in_the_crystal_μB": {"Co": 1.53}}, "structure": {"cell": {"a": 3.737, "c": 5.175}, "sites": [["Co", "2a", 0, 0, 0], ["Se", "2c", "1/3", "2/3", 0.25]], "relaxed_in": "r²SCAN", "starting_structure": "a calculated one from the Materials Project", "slab": {"atoms": 16, "thickness_A": 12.9, "surface_cell": {"a": 3.74, "b": 5.18, "gamma": 90.0}}}, "ground_state": {"method": "r²SCAN", "program": "dft", "energy_above_hull_meV_per_atom": 85, "magnetic_order": "ferromagnetic"}, "notes_on_the_results": {"notes": ["The remaining notes are on the crystal's structure and ground state.", "The crystal lies 85 meV per atom above another structure of this formula, one built by analogy with a form of MnSe, in space group F-43m."]}, "run_times": {"this_property": ["The learned potential PET-OMat, first guess at the structure, which DFT may not use (4 atoms): 10 s on 4 vCPUs (AMD EPYC).", "The learned potential PET-OMat, screening and relaxations of candidate slabs, 3 runs (at most 96 atoms): from 27 s (1 face) to 3.2 min (13 faces) on 16 vCPUs, summing to 4.2 min.", "r²SCAN relaxation in a fixed cell, 3 runs (spin-polarised, cell with vacuum): from 39 s (16 atoms, 70 k-points, 5 steps) to 4.8 min (32 atoms, 30 k-points, 11 steps) on 16 vCPUs (AMD EPYC), summing to 8.0 min.", "r²SCAN single point, 5 runs (spin-polarised): from 31 s (8 atoms, 1,755 k-points) to 2.1 min (32 atoms, 72 k-points, cell with vacuum) on 16 vCPUs (AMD EPYC), summing to 6.3 min.", "r²SCAN single point (4 atoms, 3,465 k-points, spin-polarised): 80 s on 4 vCPUs (AMD EPYC).", "Together these used 5.0 vCPU-hours.", "These runs were for 3 cuts of its faces together."]}}